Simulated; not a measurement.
{"step": "MoCl4* → MoCl3* + Cl*", "covered_by": "CH3*, 8 in the cell, or 7.2 a nm²", "face": "Mo(321)", "about": "Part of a network of reactions for the thermal atomic layer deposition of Mo on itself. The slab was cut from the crystal at rev-vdW-DF2's lattice (a = 3.149 Å), and is 8.2 Å thick, with its lowest 45% of atoms held. It has narrow (110) terraces, between close-packed steps. In rev-vdW-DF2's tests of this slab with Cl, CO and an adatom, a finer k-mesh than the energies' moved an energy of adsorption by up to 0.02 eV (0.9%), a wider cell (where the site was the same) by 0.010 eV (0.5%), and more held layers by 0.007 eV (0.4%), where the percentages are of those energies' mean size.", "method": "Plane-wave PAW DFT in our DFT code. rev-vdW-DF2 made the structures and vibrations, from starts that learned potentials proposed, and r²SCAN+rVV10, optB88-vdW and RPBE are single points on those structures. optB88-vdW is close kin to rev-vdW-DF2, so their agreement shows little. RPBE has no dispersion, so it binds large fragments too weakly, to the slab and to each other. A star marks what is adsorbed. Energies are electronic, with no zero-point energy unless they say so. PET-MAD ran with D3 dispersion. The slab is Mo66, with its lowest 30 atoms held, in a cell of 1.11 nm² by 25 Å, with a dipole correction. Its k-mesh is 2×2 shifted for structures and 3×3 for energies, which are extrapolated from a Gaussian smearing of 0.2 eV. Each energy had a search for lower electronic states. rev-vdW-DF2's also tested for a magnet, and the other methods have spin only where it found one. In a bond or a structure the slab's atoms are marked (s) and the layer's (l), and z is from the slab's highest atom under the layer alone. Atoms count as bonded within 1.22 times the sum of their covalent radii plus 0.1 Å, and hollows of different stacking aren't told apart. Wavenumbers are with the slab held still, so by the reduced mass the stretch of a bond to one of its atoms is too low, by up to about half where that atom is much the lighter. The layer is held still too, so the stretch of a heavy atom's bond to one of its light atoms can be several times too low. The layer's copies are spectators, and whatever the equation names is added to them. Every structure has that same count, which stay whole on the slab but are arranged anew, and its energy is taken against the layer alone, as its own search arranged it, which needn't be the lowest way. What is added can squeeze the spectators into the rest of a small cell, which can cost more than on a wide face at this coverage. Only a metal atom that is added, bare or in a complex, may bond to spectators, and not if one of its ligands is their like. Any other bond to one counts as another species, and so as another step. Whether such a layer would form, or last at a process's temperature, isn't tested here. Each reactant and product is at its lowest found, in a cell of its own with the whole layer. But MoCl4* was sought by landing the free molecule, so a lower form may lie behind a barrier. A path may pass through such a form, and the values still count from the given one.", "the_layer_alone_in_rev-vdW-DF2": {"copies_by_their_bonds": {"C to 2 Mo": 6, "C to 3 Mo": 2}}, "search": "The learned potential PET-MAD began 18 scans and 40 guesses with the bonds half made, tried tops in 80 further arrangements of the spectators, and refined the lowest. DFT tried 4 of its lowest paths, and a lower one may exist. Moves between sites, of the spectators too, are taken to be faster than the step.", "known_errors": ["Against 15 barriers of small molecules on Ru, Rh, Ir and NiAl, derived from measurements (three are those of functionals that match molecular beams, one of them RPBE), the mean absolute error was 0.41 eV (46% of the mean size) in rev-vdW-DF2, 0.50 (55%) in r²SCAN+rVV10, 0.35 (39%) in optB88-vdW and 0.16 (18%) in RPBE. On average rev-vdW-DF2 put the 7 from the gas 0.56 eV (77%) too low, the 5 splittings on the surface 0.29 eV (31%) too low and the 3 recombinations 0.28 eV (22%) too high. In rev-vdW-DF2, 29 differences between them of over 0.2 eV (0.87 on average) were 58% off, and 86% had the right sign. So rev-vdW-DF2 missed our pass mark (0.2 eV and 25%, with differences under 50% off and 85% right in sign). RPBE met it. Trends between faces are barely tested. No measured case had a halogen, a precursor or a large ligand, or was on Mo or a silicide.", "In all 26 whole reactions that were checked against tabulated enthalpies (of metal halides, carbonyls and RuO₄), all four methods put the way from the gaseous precursor to the film too far uphill, by a mean 1.6 to 1.9 eV a molecule (47% to 57% of the mean size). Their spread doesn't show this error, and how it's shared among the steps is unknown.", "That check is of clean faces. Among spectators only two values were checked, water's binding among O on Ru and CO's barrier to burning among O on Rh (with 0.44 of a layer, against the measured 0.5), and the mean absolute error was 0.18 eV (20% of the mean size) in rev-vdW-DF2, 0.33 (37%) in r²SCAN+rVV10, 0.18 (21%) in optB88-vdW and 0.27 (30%) in RPBE. These are too few for a pass.", "A lower arrangement may exist. A fragment that is no step's reactant has seldom had such a start.", "Of 161 random states and tops on covered faces, a search twice as long from another seed found one lower by over 0.1 eV for 29 (18%), by 1.12 eV at most, and only a higher one for 25. It found one for 1 of the 2 that had none.", "In 14 random cases with no spin in the narrower cells, VASP's r²SCAN+rVV10 gave the saddles' heights over their two ends within 0.008 eV of this program's on average (1.0% of their mean size), and 0.04 eV at worst."], "outcome": "The top is a saddle that was converged on DFT's forces, with a negative curvature along its mode. DFT relaxations from its two sides gave the structures before and after it. Those could stop at 0.05 eV/Å, so either may be a shelf and no true minimum.", "top_above_the_reactants_eV": {"covered": {"rev-vdW-DF2": 0.33, "r²SCAN+rVV10": 0.31, "optB88-vdW": 0.34, "RPBE": 0.38, "range": "0.07 eV, 21% of their mean size (0.03 eV without RPBE)"}, "clean": {"rev-vdW-DF2": 0.06, "r²SCAN+rVV10": 0.05, "optB88-vdW": 0.07, "RPBE": 0.13}}, "top_above_the_free_molecule_eV": {"covered": {"rev-vdW-DF2": -2.82, "r²SCAN+rVV10": -2.75, "optB88-vdW": -2.71, "RPBE": 0.21, "range": "3.03 eV, 143% of their mean size (0.11 eV without RPBE)", "signs": "differ, but only by RPBE's"}, "clean": {"rev-vdW-DF2": -5.91, "r²SCAN+rVV10": -6.16, "optB88-vdW": -5.82, "RPBE": -3.73}}, "rise_of_the_top_from_the_clean_face_eV": {"rev-vdW-DF2": 3.09, "r²SCAN+rVV10": 3.41, "optB88-vdW": 3.11, "RPBE": 3.94, "range": "0.85 eV, 25% of their mean size (0.32 eV without RPBE)", "signs": "agree"}, "entrance": "PET-MAD pressed the molecule through the layer onto the slab and lifted it off in several ways, and DFT relaxed only the highest point of the lowest one or two, with the height of its centre held and springs that keep its bonds from stretching far, which can raise it. A point whose layer then moved by over 0.8 Å is passed over, so the easiest way in may be lower. It lay 5.1 Å from the slab, and at -0.47 eV against the free molecule in rev-vdW-DF2. So no clear barrier over the gas was seen, but the potential may hide one further in.", "rates": {"about": "By transition-state theory, at kT/h over the highest in free energy of the top and the two sides, with no tunnelling, diffusion or count of equivalent paths. Where two fragments meet, a constant is per site, and is to be multiplied by both coverages. The adsorbate's atoms vibrate harmonically on a rigid slab, with imaginary modes and those under 50 cm⁻¹ raised to that, which understates the entropy of what is loosely bound. They leave out the layer's own vibrations and the entropy of its arrangements. The products apart have no energy here, so no rise to them is counted.", "°C": [200, 300, 400], "forward": {"rev-vdW-DF2_zero_point_change_to_the_top_eV": -0.02, "rev-vdW-DF2_prefactor_over_the_top_at_300_°C_per_s": "7.7e+12", "log10_rate_constant_per_s": {"rev-vdW-DF2": [9.5, 10.1, 10.6], "r²SCAN+rVV10": [9.8, 10.3, 10.7], "optB88-vdW": [9.4, 10.1, 10.5], "RPBE": [9.0, 9.7, 10.2], "range": [0.8, 0.6, 0.5], "range_without_RPBE": [0.4, 0.2, 0.2]}}, "from_the_gas": {"about": "Of an ideal gas that is trapped at every collision, and then either leaves or takes this step, on 15 sites a nm². It assumes a free way to where the path begins, which may be a ready hole in the layer, so the real chance may be orders of magnitude lower.", "collisions_per_site_and_s_at_10_Pa": [5200.0, 4800.0, 4400.0], "log10_chance_per_collision_if_the_way_in_is_free": {"rev-vdW-DF2": [0.0, 0.0, 0.0], "r²SCAN+rVV10": [0.0, 0.0, 0.0], "optB88-vdW": [0.0, 0.0, 0.0], "RPBE": [-9.6, -9.0, -8.5], "range": [9.6, 9.0, 8.5], "range_without_RPBE": [0.0, 0.0, 0.0]}}}, "in_rev-vdW-DF2": {"apart": {"MoCl4*": "Mo to 6 Mo; Cl to 2 Mo (×2); Cl to 1 Mo"}, "along_the_path": {"before": {"eV_against_the_top_on_the_structures_mesh": -0.3, "parting_Mo1–Cl5_Å": 2.47, "bonded": "Mo to 6 Mo; Cl to 2 Mo (×2); Cl to 1 Mo"}, "top": {"eV_against_the_top_on_the_structures_mesh": 0.0, "parting_Mo1–Cl5_Å": 3.08, "bonded": "Mo to 6 Mo; Cl to 2 Mo (×3)"}, "after": {"eV_against_the_top_on_the_structures_mesh": -0.49, "parting_Mo1–Cl5_Å": 3.37, "bonded": "Mo to 6 Mo; Cl to 2 Mo; Cl to 3 Mo (×2)"}}, "at_the_top": {"bonds_to_the_slab_Å": {"Mo1–Mo(s)": [2.57, 2.57, 2.77, 2.99, 3.1, 3.11], "Cl2–Mo(s)": [2.56, 2.56], "Cl3–Mo(s)": [2.47, 2.86], "Cl5–Mo(s)": [2.45, 2.62]}, "own_bonds_Å": {"Mo1–Cl2": 2.57, "Mo1–Cl3": 2.62, "Mo1–Cl4": 2.39}, "bader_charge_e": -1.6, "bader_charges_e": {"Mo1": 0.67, "Cl2": -0.55, "Cl3": -0.57, "Cl4": -0.57, "Cl5": -0.58}, "work_function_eV": {"the_layer_alone": 3.82, "with_it": 4.74}, "wavenumbers_cm-1": "52 82 94 114 134 146 156 164 174 183 226 238 243 256 304", "to_the_nearest_spectators_Å": ["Cl5–H(l) 2.37", "Cl2–H(l) 2.38", "Cl4–H(l) 2.45"], "structure_Å": "Mo1 0.00 0.00 0.74; Cl2 1.11 -2.15 1.59; Cl3 2.32 0.85 1.63; Cl4 -0.59 0.36 3.03; Cl5 -1.32 2.77 1.05; Mo(s) -0.89 0.21 -1.67; Mo(s) 1.14 -1.61 -1.66; Mo(s) 0.14 2.62 -0.91; Mo(s) 2.15 0.78 -0.84; Mo(s) -0.99 -2.29 0.12; Mo(s) -2.83 -0.49 -0.08; Mo(s) 1.24 -4.11 -0.07; Mo(s) 3.06 3.08 0.01; Mo(s) -1.88 4.54 -0.80; H(l) -1.94 5.03 1.40; H(l) 1.22 -4.46 2.15; H(l) -1.86 -1.71 2.75"}}, "doubts": ["Some of these results are doubtful; see the notes after them."], "notes_on_the_results": {"doubts": ["In rev-vdW-DF2 1 of 5 starts of MoCl4* didn't stay as they were. The lowest of those became MoCl3* + Cl*, 0.22 eV below the given state, which may be short-lived.", "In rev-vdW-DF2 1 of 5 starts of MoCl4* on the clean face didn't stay as they were. The lowest of those became MoCl2* + 2 Cl*, 1.58 eV below the given state, which may be short-lived.", "On PET-MAD 82 of 112 starts of MoCl4* on the clean face broke up, so it may split as it lands. Its state is only the lowest that stayed whole.", "On a rigid slab the saddle has no imaginary mode, so its lowest one is left out of the rates."]}, "run_times": ["a search for a fragment's layers with the learned potential PET-MAD (138 atoms): 4,027 s on 16 vCPUs (AMD EPYC).", "anneals by molecular dynamics, and relaxations with a learned potential, and not DFT (98 atoms): 57 s on one shared H100.", "relaxations with a learned potential, and not DFT (98 atoms): 3 s on one shared H100.", "rev-vdW-DF2 relaxation of a slab in our DFT code, 5 runs (98 atoms): 101 to 685 s each on 16 vCPUs (AMD EPYC, Intel Xeon).", "rev-vdW-DF2 single point on a slab in our DFT code, with a search for lower electronic states, 3 runs (98 to 103 atoms): 35 to 423 s each on 16 vCPUs (AMD EPYC).", "a search for a fragment's poses with the learned potential PET-MAD (71 atoms): 884 s on 16 vCPUs (AMD EPYC).", "a search for a step's saddles with the learned potential PET-MAD, 2 runs (71 to 103 atoms): 1,117 to 2,127 s each on 16 vCPUs (AMD EPYC, Intel Xeon).", "a search for a fragment's poses among spectators with the learned potential PET-MAD (103 atoms): 726 s on 16 vCPUs (Intel Xeon).", "rev-vdW-DF2 search for a saddle and its ends in our DFT code, with the learned potential PET-MAD choosing the steps (103 atoms): 1,572 s on 16 vCPUs (Intel Xeon).", "r²SCAN+rVV10 single point on a slab in our DFT code, with a search for lower electronic states, 2 runs (98 to 103 atoms): 221 to 268 s each on 16 vCPUs (AMD EPYC).", "optB88-vdW single point on a slab in our DFT code, with a search for lower electronic states, 2 runs (98 to 103 atoms): 76 to 98 s each on 16 vCPUs (AMD EPYC).", "RPBE single point on a slab in our DFT code, with a search for lower electronic states, 2 runs (98 to 103 atoms): 66 to 78 s each on 16 vCPUs (AMD EPYC, Intel Xeon).", "rev-vdW-DF2 force constants of an adsorbate by finite differences in our DFT code (103 atoms): 800 s on 16 vCPUs (Intel Xeon)."]}